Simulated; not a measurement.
{"formula": "NaFe2Mo2O8(OH)·H2O", "space_group": "Cm", "property": "relaxed structure and formation energy", "method": {"name": "r²SCAN+U (U = 2.5 eV on Fe and 2.7 eV on Mo)", "program": "dft", "known_error": "On oxides and halides with a U in our tests, it missed measured formation enthalpies by 0.03 eV per atom and volumes by 1% on average. Its competing phases and elements may have used any of our builds. Put on one zero, their energies agreed within 0.13 meV per atom in nine of ten, but about one magnetic run in fifty ended in another state."}, "notes": ["A learned potential took the relaxation's first steps, and DFT finished it. No distortion of lower symmetry was looked for, except any that an order of spins or orbitals brings, so the crystal may be unstable against one.", "The hull is built from a list of measured and predicted phases of these elements, in the same method. Most of those were relaxed by a learned potential and then loosely by DFT, which in a few left the potential's cell as it was.", "The energies of the metals with a U, and of O₂, F₂ and Cl₂, each have a shift that is fitted to measured formation enthalpies.", "A label such as Mo1 counts that element's sites, in the structure's order.", "The formation energy is relative to bcc Na, Fe's fitted energy, Mo's fitted energy, O₂'s fitted energy and H₂ molecules.", "Our list of phases has no other structure of this formula, so none was compared.", "In our tests on oxides, the gap in r²SCAN with a U missed measured ones by 0.5 eV on average, and was about as often too wide as too narrow.", "r²SCAN+U can choose the wrong magnetic order, or give one to a crystal that really has none."], "caution": "Some of these results are doubtful; see the notes after them.", "structure": {"cell": {"a": 9.506, "b": 6.414, "c": 7.614, "beta": 116.42}, "sites": [["Na", "2a", -0.0009, 0, -0.0017], ["Fe", "4b", 0.2458, 0.2441, 0.503], ["Mo", "2a", 0.4167, 0, 0.2091], ["Mo", "2a", 0.5819, 0, 0.7907], ["O", "2a", 0.1435, 0, 0.5773], ["O", "2a", 0.2584, 0, 0.9779], ["O", "2a", 0.3345, 0, 0.3829], ["O", "2a", 0.6707, 0, 0.6237], ["O", "2a", 0.7368, 0, 0.0256], ["O", "2a", 0.8477, 0, 0.4127], ["O", "4b", 0.0345, 0.2757, 0.2373], ["O", "4b", 0.4642, 0.2247, 0.7592], ["H", "2a", 0.1758, 0, 0.7185], ["H", "2a", 0.8112, 0, 0.2686], ["H", "2a", 0.9706, 0, 0.4795]], "relaxed_in": "r²SCAN+U (U = 2.5 eV on Fe and 2.7 eV on Mo)", "before_relaxation": {"source": "a calculated one from the Materials Project", "space_group": "Cm", "cell": {"a": 9.643, "b": 6.607, "c": 7.734, "beta": 116.72}, "sites": [["Na", "2a", 0, 0, 0], ["Fe", "4b", 0.2458, 0.2449, 0.5032], ["Mo", "2a", 0.4164, 0, 0.2119], ["Mo", "2a", 0.5816, 0, 0.7894], ["O", "2a", 0.1426, 0, 0.5759], ["O", "2a", 0.2589, 0, 0.9787], ["O", "2a", 0.3312, 0, 0.3824], ["O", "2a", 0.6711, 0, 0.623], ["O", "2a", 0.7368, 0, 0.0254], ["O", "2a", 0.8503, 0, 0.4179], ["O", "4b", 0.0347, 0.2784, 0.2411], ["O", "4b", 0.4636, 0.222, 0.7582], ["H", "2a", 0.1758, 0, 0.7168], ["H", "2a", 0.8133, 0, 0.275], ["H", "2a", 0.9756, 0, 0.484]]}}, "values": {"formation_energy_eV_per_atom": -1.72, "energy_above_hull_meV_per_atom": 14, "band_gap_eV": 2.22, "gap_is_direct": false, "least_direct_gap_eV": 2.24, "density_g_per_cm3": 3.91, "volume_Å3_per_atom": 11.55, "magnetic_order": "antiferromagnetic", "kind_of_order_is_decided_in_this_method": true, "net_moment_μB_per_formula_unit": 0.0, "dimensions_of_bonding": 3, "is_polar": true, "nearest_neighbours_Å": {"O–H": 0.98, "Mo–O": 1.73, "Fe–O": 2.05, "Na–O": 2.45}, "neighbours": {"Na": "8 O (6 at 2.45 to 2.59 and 2 at 3.15 to 3.23 Å) [4 more O at 3.88 to 3.90 Å]", "Fe": "6 O at 2.05 to 2.17 Å [FeO₆ octahedron, angles 81 to 100°]", "Mo1 and Mo2": "4 O at 1.73 to 1.81 Å [MoO₄ tetrahedron]", "O1": "1 H at 0.98 Å and 2 Fe at 2.05 Å (Fe–O–Fe 100°)", "O2": "1 Mo at 1.73 Å and 1 Na at 2.54 Å", "O3": "1 Mo at 1.81 Å and 2 Fe at 2.16 Å", "O4": "1 Mo at 1.81 Å, 2 Fe at 2.15 Å and 1 Na at 3.15 Å", "O5": "1 H at 1.66 Å (bonded to another atom), 1 Mo at 1.74 Å and 1 Na at 2.59 Å", "O6": "2 H at 0.99 and 1.05 Å (108° apart) and 2 Fe at 2.17 Å (Fe–O–Fe 98°)", "O7 and O8": "1 Mo at 1.77 to 1.78 Å, 1 Fe at 2.13 Å (Mo–O–Fe 118°) and 1 Na at 2.45 Å", "H1": "1 O at 0.98 Å, facing 1 O at 1.77 Å (O–H···O 173°)", "H2": "1 O at 0.99 Å, facing 1 O at 1.66 Å (O–H···O 176°)", "H3": "1 O at 1.05 Å, facing 1 O at 1.47 Å (O–H···O 179°)"}, "shortest_distances_of_other_pairs_Å": {"Fe–Fe": 3.13, "Fe–Mo": 3.35, "Na–Mo": 3.56, "Na–Fe": 3.83, "Mo–Mo": 3.99}, "lowest_mixture_of_other_formulas": [{"formula": "FeO(OH)", "space_group": "Pnma", "share_of_atoms": 0.444, "formation_energy_eV_per_atom": -1.488, "structure_is_from": "the Materials Project"}, {"formula": "Na2Mo2O7", "space_group": "Cmce", "share_of_atoms": 0.306, "formation_energy_eV_per_atom": -2.091, "structure_is_from": "the Materials Project"}, {"formula": "MoO2", "space_group": "P4_2/mnm", "share_of_atoms": 0.167, "formation_energy_eV_per_atom": -2.052, "structure_is_from": "the Materials Project"}, {"formula": "H2O", "space_group": "Cmc2_1", "share_of_atoms": 0.083, "formation_energy_eV_per_atom": -1.094, "structure_is_from": "the Materials Project"}], "energy_above_that_mixture_meV_per_atom": 14}, "notes_on_the_results": {"notes": ["Through its 8 O, Na shares edges with 4 Fe and 2 Mo, and corners with 4 Mo. Through its 6 O, Fe shares edges with 2 Na and 2 Fe, and corners with 4 Mo. Through its 4 O, each Mo shares an edge with 1 Na, and corners with 2 Na and 4 Fe.", "Occupations of the d shells' natural orbitals, out of 1 for each spin, with U = 2.5 eV on Fe and 2.7 eV on Mo: Fe, majority 1.00 × 2, 0.99 × 2, 0.98 and minority 0.98, 0.12, 0.08, 0.03, 0.02; Mo1, 0.41 × 2, 0.40 × 2, 0.38 in both spins; Mo2, 0.41, 0.40 × 2, 0.39, 0.38 in both spins.", "The electrons with a U may settle in several states, and this is the lowest that a search found in this cell.", "The band gap is indirect, from the zone-boundary point k = (0.5, 0.5, 0) to the zone-boundary point k = (0.5, 0.5, −0.5). The least direct gap lies at the zone-boundary point k = (0.5, 0.5, 0). Here k is in the reciprocal axes of the conventional cell."]}, "run_times": {"relaxation_and_ground_state": ["The learned potential PET-OMat, first guess at the structure, which DFT may not use (18 atoms): 15 s on 4 vCPUs (AMD EPYC).", "r²SCAN+U single point, 10 runs (18 atoms): from 21 s (48 k-points, light settings) to 72 s (48 k-points, spin-polarised) on 4 vCPUs (Intel Xeon), summing to 7.2 min.", "r²SCAN+U single point, 11 runs (spin-polarised): from 11 s (36 atoms, 24 k-points, light settings) to 77 s (18 atoms, 196 k-points) on 16 vCPUs, summing to 5.1 min.", "r²SCAN+U search for the lowest filling of the orbitals, 2 runs (18 atoms, 16 k-points, spin-polarised, light settings): 45 s to 13 min each on 4 vCPUs (Intel Xeon).", "r²SCAN+U relaxation (18 atoms, 48 k-points, spin-polarised, 8 steps): 17 s on 16 vCPUs (AMD EPYC).", "r²SCAN+U single point with band energies, 3 runs (18 atoms, 196 k-points, spin-polarised): from 21 s (bands at 45 k-points) to 53 s (bands at 182 k-points) on 16 vCPUs, summing to 2.0 min.", "Together these used 3.4 vCPU-hours."]}}